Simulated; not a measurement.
{"formula": "C14H16N2NiO6", "space_group": "P2_1/c", "property": "magnetic ground state among collinear orders", "method": {"name": "r²SCAN+rVV10", "program": "dft", "known_error": "On insulators without a U in our tests, it told rightly whether a magnet has a net moment or is an antiferromagnet in 124 of 135, missed measured ordered moments by 0.4 μB on average, and gave an order to 9 of 22 that really have none. Its competing phases and elements may have used any of our builds. Put on one zero, their energies agreed within 0.13 meV per atom in nine of ten, but about one magnetic run in fifty ended in another state."}, "notes": ["The moments are spins alone, and a site's is that within a sphere whose radius is about 0.4 of its atom's shortest bond.", "A label such as O1 counts that element's sites, in the structure's order.", "Without a U, the gap in r²SCAN+rVV10 of a compound with moments on an open d shell can be several times too narrow."], "caution": "Some of these results are doubtful; see the notes after them.", "values": {"magnetic_order": "ferromagnetic", "kind_of_order_is_decided_in_this_method": false, "net_moment_μB_per_formula_unit": 2.0, "magnetisation_T": 0.071, "site_moments_μB": {"N": 0.04, "Ni": 1.66, "O1": 0.04}, "list_of_orders": [{"order": "spins opposed in none of the Ni–Ni pairs at 7.00 Å, all at 7.29 Å and all at 8.16 Å", "energy_meV_per_magnetic_atom": -0.1}, {"order": "spins opposed in none of the Ni–Ni pairs at 7.00 Å, half at 7.29 Å and all at 8.16 Å", "energy_meV_per_magnetic_atom": -0.1}, {"order": "spins opposed in none of the Ni–Ni pairs at 7.00 Å, all at 7.29 Å and none at 8.16 Å", "energy_meV_per_magnetic_atom": 0.0}, {"order": "spins opposed in none of the Ni–Ni pairs at 7.00 Å, none at 7.29 Å and all at 8.16 Å", "energy_meV_per_magnetic_atom": 0.0}, {"order": "spins opposed in all of the Ni–Ni pairs at 7.00 Å, half at 7.29 Å and none at 8.16 Å", "energy_meV_per_magnetic_atom": 0.0}, {"order": "parallel spins", "energy_meV_per_magnetic_atom": 0}]}, "structure": {"cell": {"a": 8.159, "b": 6.999, "c": 12.786, "beta": 115.64}, "sites": [["N", "4e", 0.2784, -0.0028, 0.0755], ["H", "4e", 0.0441, 0.1133, 0.2111], ["H", "4e", 0.0536, 0.7072, 0.8656], ["H", "4e", 0.1986, 0.04, 0.792], ["H", "4e", 0.2281, 0.1179, 0.6028], ["H", "4e", 0.2734, 0.7115, 0.1079], ["H", "4e", 0.3854, 0.0518, 0.5473], ["H", "4e", 0.3536, 0.7291, 0.8645], ["H", "4e", 0.3889, 0.1707, 0.3076], ["Ni", "2a", 0, 0, 0], ["C", "4e", 0.1285, 0.1561, 0.422], ["C", "4e", 0.2859, 0.1589, 0.5429], ["C", "4e", 0.3456, 0.0307, 0.8299], ["C", "4e", 0.3623, 0.6701, 0.6143], ["C", "4e", 0.3792, 0.1527, 0.0825], ["C", "4e", 0.4317, 0.6427, 0.3702], ["C", "4e", 0.451, 0.1911, 0.8381], ["O", "4e", 0.0041, 0.2213, 0.8967], ["O", "4e", 0.0155, 0.1775, 0.1365], ["O", "4e", 0.1293, 0.0274, 0.3531]], "relaxed_in": "r²SCAN+rVV10", "starting_structure": "a measured one from the Crystallography Open Database"}, "ground_state": {"method": "r²SCAN+rVV10", "program": "dft", "energy_above_hull_meV_per_atom": 137}, "notes_on_the_results": {"notes": ["By their coarse meshes of k-points, the list's energies can be several meV off.", "The lowest orders that were compared lie within 1 meV per magnetic atom of each other, so in this method the crystal would order only below about 10 K, if at all, unless other pairs of spins couple more strongly.", "Its volume ends 6% smaller than in the measured structure from which it began. The calculation leaves out thermal and zero-point expansion.", "The magnetic order is undecided, since the lowest states are too close to rank with confidence. One of them has opposed spins and no net moment, and the values are for another.", "This is the lowest state found from nine collinear starts. The list's distances and energies, per Ni, are from rougher runs with fewer k-points, on the structure relaxed from parallel spins. The differences below zero are too small for those runs to tell, and the lowest had no final run. The list leaves out further states, from 0.0 up."]}}